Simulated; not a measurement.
{"formula": "La2Au2Bi", "space_group": "P4/mbm", "property": "optical response and colour of a metal", "method": {"name": "r²SCAN+rVV10", "program": "dft", "known_error": "In our tests on 21 metals, its reflectance near 633 nm missed the measured one by 4 percentage points in the median, but by 19 to 28 in copper, TiN and AuAl₂, and in an earlier test by 38 in VN."}, "notes": ["The spectrum is that of independent particles, without local fields or spin–orbit coupling. The free electrons' damping isn't calculated, but taken as 0.1 eV. The transitions between bands are smeared by 0.1 eV, and their lifetimes, which would smooth peaks and dips, are left out.", "A reflectance is a flat surface's at normal incidence, and the colour is that of its mirror reflection in daylight. They and ε are means over polarisations. The film is free-standing and has that mean ε, and the sunlight is AM1.5G. The sphere is far smaller than the wavelength, and a value for a range is a mean over photon energy.", "r²SCAN+rVV10 puts the filled d bands of Au too high, so any transitions from them begin too low, in a true metal by some tenths of an eV. r²SCAN+rVV10 misplaces the f levels of La, so the transitions from or to them are unreliable.", "The lowest plasmon is taken as the first energy at which ε₁ rises through zero with an ε₂ under 2, or under 5 if that zero is sharp. The strongest peak of energy loss can lie far higher. Over 8 eV ε₁ often grazes zero, so the plasmon can be many eV wide, and another zero could have counted. Its energy hasn't been tested against measurement."], "values": {"unscreened_plasma_energy_of_free_electrons_eV": 3.48, "least_unscreened_plasma_energy_over_polarisations_eV": 3.35, "polarisation_of_plasmon_and_onset": "along c", "lowest_plasmon_eV": 12.54, "interband_onset_eV": null, "reflectance_percent": {"450 nm": 52, "550 nm": 51, "633 nm": 55, "650 nm": 56}, "permittivity_at_633_nm": {"ε1": -4.2, "ε2": 18}, "interband_ε2": {"0.5 eV": 42, "0.75 eV": 44, "1 eV": 39, "1.25 eV": 30, "1.5 eV": 27, "2 eV": 17, "3 eV": 11, "5 eV": 6.8}, "plasmonic_quality_−ε1/ε2_at_633_nm": 0.23, "colour_CIELAB": {"L*": 77, "a*": 3, "b*": 0, "C*": 3}, "sunlight_absorbed_by_an_opaque_piece_percent": 42, "daylight_through_a_10_nm_film_percent": 27, "width_of_hyperbolic_range_eV": 0.0, "absorption_of_a_small_sphere_in_water_um2_per_um3": {"400 to 700 nm": 17, "700 to 1350 nm": 5.5}, "mean_interband_ε2_from_800_to_2500_nm": 37}, "structure": {"cell": {"a": 8.055, "c": 4.179}, "sites": [["La", "4g", 0.1747, 0.6747, 0], ["Au", "4h", 0.377, 0.877, 0.5], ["Bi", "2b", 0, 0, 0.5]], "relaxed_in": "r²SCAN+rVV10", "starting_structure": "a calculated one from the Open Quantum Materials Database"}, "ground_state": {"method": "r²SCAN+rVV10", "program": "dft", "energy_above_hull_meV_per_atom": 89, "magnetic_order": "none"}, "notes_on_the_results": {"notes": ["The free electrons' plasma energy is 3.48 eV (3.3 across c and 3.7 along c). The plasmon is given for light polarised along c, where the crystal conducts best. That polarisation's ε₁ first rises through zero at 1.90 eV, but with an ε₂ of 11 that is too damped to count as a plasmon. The lowest zero that is sharp, or has little loss, is the plasmon at 12.54 eV.", "Up to 8 eV, the mean ε₂ of the transitions between bands has a local peak of 5.5 at 6.7 eV. For light polarised along c, the ε₂ of the transitions between bands is already over 1 at 0.3 eV, the lowest energy that is looked at, so no onset is given. A clear window, in which it stays under 1 just above the plasmon, is looked for only where the plasmon lies under 5 eV.", "At 633 nm, by axis, ε is −6.7 + 22i across c and 0.94 + 10i along c. Depending on the polarisation, it reflects 62% across c and 41% along c, a contrast of 20 points by the unrounded values.", "The absorption of a small sphere of it in water has no strong, clear peak between 0.5 and 5 eV, but rises to 73 μm² per μm³ by 5 eV. The sphere's plasmon needs ε₁ near −3.5 and a small ε₂.", "From 1.91 eV to 3.92 eV, ε₁ is negative for one polarisation and positive for another, and that is the widest of several such stretches. But to count as hyperbolic it has to be larger in size than ε₂ in both, and no such range is 0.05 eV wide. Within that stretch it comes nearest at 2.92 eV, where ε is −5.5 + 13i across c and 2.9 + 9.8i along c."]}, "run_times": {"this_property": ["r²SCAN+rVV10 single point with independent-particle optics (10 atoms, 216 k-points, 201 bands, k·p interpolation between the k-points): 2.3 min on 4 vCPUs (AMD EPYC)."]}}